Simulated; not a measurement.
{"material": "NiBi₂ on AlGaSb₂(110)", "family": "metallic compounds on III–V and II–VI semiconductors", "design": {"semiconductor": "AlGaSb2", "face": "(110)", "contact": "NiBi2"}, "name": "NiBi₂ on AlGaSb₂(110)", "semiconductor": "AlGaSb2", "semiconductor_face": "(110)", "contact": "NiBi2", "contact_structure": "relaxed from COD 4003075", "contact_space_group": "C2/m", "spin": "none, so any magnetic order is left out", "terminating_element": null, "segregated_element": null, "method": "Periodic cells of alternating semiconductor and contact, each with two interfaces and its own orientation of the contact, which takes the strain. The learned potential PET-MAD chose each cell's endings and arrangement. Our DFT code then relaxed all but the semiconductor's middle in r²SCAN (PAW, 480 eV). A barrier joins r²SCAN's Fermi level to the bulk's HSE06 band edges through the electrostatic potential in that middle, with spin–orbit coupling in the valence edge. It and the interface energy are means of the cell's two interfaces. The interface energy is against the bulk semiconductor and the strained contact, whose strain energy is the learned potential's, at the chemical potentials given, which are in the middle of any range that is left free, and against the pure element for any added atoms. That with no reservoir has each cell at the potentials that favour it least, of those that the two crystals allow with the difference between the two mixed elements held as given. A relaxation has settled once its forces are under 0.12 eV/Å and the next step promises under 0.03 eV, or once they are under 0.35 eV/Å and two steps have gained under 0.03 eV.", "check_against_measurements": {"summary": "This method failed its comparison with measurements on such contacts. Against 47 published barriers of cleanly laid contacts on III–V crystals, nearly all pure metals and two on an antimony-covered face, it was 0.30 eV off (root mean square), and 0.19 eV too low on average. The difference between two contacts on one crystal was 0.22 eV off, which is worse than the 0.17 eV of predicting none, though the difference between two semiconductors under one metal did beat that. These compounds, the ordered alloys and interface energies are unchecked. So these values are this method's, and aren't known to be a real contact's.", "properties": {}}, "notes": ["every interface is clean and at 0 K; the search lets the outer 3 to 4 Å of each crystal mix, which for a reactive metal can take up most or all of the contact, as that may be only 11 Å thick", "the search is short and can miss the lowest arrangement, and the barriers have no image lowering or band bending", "the k-mesh is shifted to leave out the zone's centre, so states at a band's very edge aren't sampled; a negative barrier means that the Fermi level lies in the band, and its size is rough", "VASP supplied the band edges' small steps from the k-mesh to the true extrema, and the spin–orbit shift", "the two mixed elements' chemical potentials differ as the energies of formation of AlSb and GaSb do, or as nearly as the contact allows", "AlGaSb₂ is an ordered crystal, which stands for the alloy with equal parts", "a parent compound's calculated gap is 0.2 to 0.4 eV too narrow, so this crystal's is probably narrower than the real alloy's"], "electron_barrier_eV": 0.57, "hole_barrier_eV": 0.28, "hse06_band_gap_eV": 0.85, "interface_energy_J_per_m2": 0.57, "interface_energy_with_no_reservoir_J_per_m2": 0.58, "values_are": "means over the cells", "cells_without_a_result": 0, "barrier_standard_error_eV": 0.08, "barrier_standard_error_is": "from the 0.14 eV by which such a contact's cells usually scatter", "chemical_potentials_against_the_elements_eV": {"Al": -0.3, "Ga": -0.23, "Sb": -0.23, "Ni": 0.02, "Bi": 0.02}, "cells": [{"contact_face": "(201)", "contact_strains_percent": [1.0, -6.1], "area_angstrom2": 107.2, "formula": "Al24Bi49Ga28Ni22Sb52", "electron_barrier_eV": 0.57, "hole_barrier_eV": 0.27, "interface_energy_J_per_m2": 0.59, "k_mesh": [4, 4, 1], "largest_force_eV_per_angstrom": 0.069, "relaxation_settled": true, "thickest_mixed_layer_angstrom": 0.0, "contact_atoms": 71, "contact_atoms_over_3.6_angstrom_from_the_semiconductors": 56, "structure_from_the_learned_potential": {"lattice_angstrom": [[8.716, 6.152, 0.0], [-8.716, 6.152, 0.0], [-1.679, -0.652, 45.634]], "species": ["Bi", "Bi", "Bi", "Ni", "Ni", "Ni", "Bi", "Bi", "Bi", "Bi", "Bi", "Ni", "Bi", "Ni", "Bi", "Bi", "Bi", "Ni", "Bi", "Sb", "Sb", "Ga", "Sb", "Sb", "Ga", "Ga", "Ga", "Sb", "Al", "Al", "Sb", "Al", "Al", "Sb", "Sb", "Sb", "Ga", "Sb", "Ga", "Sb", "Sb", "Ga", "Ga", "Sb", "Al", "Sb", "Al", "Sb", "Al", "Sb", "Al", "Ga", "Sb", "Ga", "Sb", "Ga", "Sb", "Ga", "Sb", "Sb", "Al", "Sb", "Al", "Sb", "Al", "Sb", "Al", "Ga", "Sb", "Ga", "Sb", "Ga", "Sb", "Ga", "Sb", "Sb", "Al", "Sb", "Al", "Sb", "Al", "Sb", "Al", "Ga", "Sb", "Ga", "Sb", "Ga", "Sb", "Ga", "Sb", "Sb", "Sb", "Sb", "Sb", "Al", "Al", "Al", "Al", "Ga", "Ga", "Ga", "Sb", "Sb", "Ga", "Sb", "Sb", "Sb", "Sb", "Sb", "Al", "Al", "Sb", "Al", "Al", "Ga", "Ga", "Ga", "Ga", "Sb", "Sb", "Sb", "Sb", "Ni", "Bi", "Bi", "Bi", "Bi", "Bi", "Bi", "Bi", "Bi", "Bi", "Ni", "Ni", "Ni", "Bi", "Bi", "Bi", "Bi", "Bi", "Bi", "Ni", "Ni", "Ni", "Bi", "Bi", "Bi", "Bi", "Bi", "Bi", "Ni", "Ni", "Ni", "Bi", "Bi", "Bi", "Bi", "Bi", "Bi", "Ni", "Ni", "Ni", "Bi", "Bi", "Bi", "Bi", "Bi", "Bi", "Ni", "Ni", "Ni", "Bi", "Bi", "Bi"], "cartesian_positions_angstrom": [[-0.664, 10.471, -17.544], [-0.718, 2.376, -17.092], [-0.601, 6.359, -17.028], [1.119, 8.45, -16.969], [-7.687, 6.418, -16.953], [1.129, 4.334, -16.782], [-3.069, 8.011, -15.757], [5.493, 6.653, -15.745], [-6.228, 4.419, -15.822], [2.404, 2.225, -15.635], [2.372, 6.448, -15.602], [-1.998, 10.497, -15.298], [8.46, 6.203, -14.583], [-1.817, 2.362, -14.451], [-0.028, 8.85, -14.55], [-0.03, 4.303, -14.224], [-3.333, 4.644, -14.225], [-1.472, 6.595, -14.063], [4.803, 4.102, -13.585], [2.253, 7.779, -12.194], [-6.453, 7.763, -12.169], [-0.011, 6.359, -12.05], [-2.462, 7.864, -12.036], [-2.208, 1.704, -12.046], [-4.397, 6.027, -11.932], [4.4, 6.248, -11.769], [0.037, 0.331, -11.631], [0.009, 4.675, -9.918], [2.192, 3.07, -9.91], [2.208, 9.141, -9.898], [0.043, 10.725, -9.814], [-2.166, 3.152, -9.798], [-2.171, 9.255, -9.761], [-4.386, 4.591, -9.726], [4.36, 4.627, -9.68], [2.156, 1.582, -7.668], [0.017, 6.121, -7.659], [-2.154, 1.55, -7.649], [0.016, 12.292, -7.634], [2.16, 7.706, -7.64], [-2.161, 7.67, -7.624], [-4.388, 6.189, -7.606], [4.352, 6.21, -7.565], [-4.358, 4.62, -5.448], [2.179, 9.228, -5.448], [0.0, 10.772, -5.448], [-2.179, 9.228, -5.448], [0.0, 4.62, -5.448], [-2.179, 3.076, -5.448], [4.358, 4.62, -5.448], [2.179, 3.076, -5.448], [-4.358, 6.152, -3.269], [2.179, 7.684, -3.269], [8.716, 6.152, -3.269], [-2.179, 7.684, -3.269], [0.0, 6.152, -3.269], [6.537, 7.684, -3.269], [4.358, 6.152, -3.269], [-6.537, 7.684, -3.269], [-4.358, 4.62, -1.09], [2.179, 9.228, -1.09], [0.0, 10.772, -1.09], [-2.179, 9.228, -1.09], [0.0, 4.62, -1.09], [-2.179, 3.076, -1.09], [4.358, 4.62, -1.09], [2.179, 3.076, -1.09], [-4.358, 6.152, 1.09], [2.179, 7.684, 1.09], [8.716, 6.152, 1.09], [-2.179, 7.684, 1.09], [0.0, 6.152, 1.09], [6.537, 7.684, 1.09], [4.358, 6.152, 1.09], [-6.537, 7.684, 1.09], [-4.358, 4.62, 3.269], [2.179, 9.228, 3.269], [0.0, 10.772, 3.269], [-2.179, 9.228, 3.269], [0.0, 4.62, 3.269], [-2.179, 3.076, 3.269], [4.358, 4.62, 3.269], [2.179, 3.076, 3.269], [-4.358, 6.152, 5.448], [2.179, 7.684, 5.448], [8.716, 6.152, 5.448], [-2.179, 7.684, 5.448], [0.0, 6.152, 5.448], [6.537, 7.684, 5.448], [4.358, 6.152, 5.448], [-6.537, 7.684, 5.448], [-4.365, 4.602, 7.608], [4.348, 4.607, 7.62], [-0.013, 4.604, 7.618], [-0.012, 10.769, 7.633], [-2.186, 9.225, 7.63], [2.162, 9.223, 7.629], [2.165, 3.063, 7.639], [-2.188, 3.063, 7.637], [-4.362, 6.165, 9.755], [4.364, 6.151, 9.789], [-0.039, 6.135, 9.796], [2.151, 7.657, 9.797], [-6.552, 7.675, 9.821], [-0.03, 12.288, 9.828], [-2.189, 7.71, 9.833], [-2.188, 1.555, 9.846], [-4.382, 4.604, 11.902], [4.336, 4.624, 11.957], [0.016, 4.559, 11.95], [2.12, 9.267, 11.912], [2.2, 3.02, 12.035], [-0.06, 10.775, 12.042], [-2.207, 3.05, 12.082], [-2.235, 9.197, 12.074], [0.018, 0.261, 14.02], [4.422, 6.176, 14.112], [-0.094, 6.093, 14.097], [-4.64, 6.075, 14.098], [-2.328, 7.534, 14.182], [2.392, 7.908, 14.199], [2.175, 1.759, 14.371], [-2.197, 1.636, 14.373], [1.303, 6.446, 15.99], [-5.35, 4.046, 16.006], [3.351, 4.703, 16.238], [-0.059, 4.109, 16.356], [-0.484, 8.32, 16.506], [0.489, 11.319, 16.603], [6.363, 7.697, 17.72], [-2.632, 5.66, 17.743], [-2.708, 10.01, 18.008], [3.127, 7.355, 17.868], [7.646, 5.706, 19.005], [-1.239, 3.68, 18.929], [-1.302, 7.797, 19.0], [0.46, 5.797, 19.088], [0.557, 1.681, 19.204], [0.54, 9.725, 19.508], [4.931, 5.849, 20.474], [-3.747, 3.662, 20.313], [-3.811, 7.802, 20.36], [-2.021, 5.729, 20.408], [-1.98, 9.867, 20.571], [-1.935, 1.646, 20.447], [8.082, 5.809, 21.692], [-0.658, 3.705, 21.609], [-0.752, 7.727, 21.73], [-6.086, 5.735, 21.954], [2.627, 3.712, 21.951], [2.569, 7.808, 22.015], [3.966, 5.767, 23.143], [-4.8, 3.686, 23.167], [-4.748, 7.8, 23.112], [-3.049, 5.708, 23.244], [-2.995, 9.858, 23.267], [5.688, 7.84, 23.283], [1.369, 5.716, 24.487], [1.302, 9.862, 24.511], [1.368, 1.688, 24.457], [-5.638, 5.754, 24.605], [3.14, 3.698, 24.601], [3.08, 7.803, 24.66], [4.419, 5.755, 25.804], [-4.304, 3.704, 25.823], [-4.29, 7.79, 25.777], [7.712, 5.863, 25.988], [-0.982, 3.705, 26.091], [-0.987, 7.683, 25.988], [0.29, 5.722, 27.353], [0.273, 9.869, 27.193], [0.267, 1.668, 27.325], [-6.669, 5.789, 27.319], [2.028, 3.691, 27.466], [2.052, 7.791, 27.379]]}, "structure_relaxed_in_r2scan": {"lattice_angstrom": [[8.716, 6.152, 0.0], [-8.716, 6.152, 0.0], [-1.699, -0.64, 45.614]], "species": ["Bi", "Bi", "Bi", "Ni", "Ni", "Ni", "Bi", "Bi", "Bi", "Bi", "Bi", "Ni", "Bi", "Ni", "Bi", "Bi", "Bi", "Ni", "Bi", "Sb", "Sb", "Ga", "Sb", "Sb", "Ga", "Ga", "Ga", "Sb", "Al", "Al", "Sb", "Al", "Al", "Sb", "Sb", "Sb", "Ga", "Sb", "Ga", "Sb", "Sb", "Ga", "Ga", "Sb", "Al", "Sb", "Al", "Sb", "Al", "Sb", "Al", "Ga", "Sb", "Ga", "Sb", "Ga", "Sb", "Ga", "Sb", "Sb", "Al", "Sb", "Al", "Sb", "Al", "Sb", "Al", "Ga", "Sb", "Ga", "Sb", "Ga", "Sb", "Ga", "Sb", "Sb", "Al", "Sb", "Al", "Sb", "Al", "Sb", "Al", "Ga", "Sb", "Ga", "Sb", "Ga", "Sb", "Ga", "Sb", "Sb", "Sb", "Sb", "Sb", "Al", "Al", "Al", "Al", "Ga", "Ga", "Ga", "Sb", "Sb", "Ga", "Sb", "Sb", "Sb", "Sb", "Sb", "Al", "Al", "Sb", "Al", "Al", "Ga", "Ga", "Ga", "Ga", "Sb", "Sb", "Sb", "Sb", "Ni", "Bi", "Bi", "Bi", "Bi", "Bi", "Bi", "Bi", "Bi", "Bi", "Ni", "Ni", "Ni", "Bi", "Bi", "Bi", "Bi", "Bi", "Bi", "Ni", "Ni", "Ni", "Bi", "Bi", "Bi", "Bi", "Bi", "Bi", "Ni", "Ni", "Ni", "Bi", "Bi", "Bi", "Bi", "Bi", "Bi", "Ni", "Ni", "Ni", "Bi", "Bi", "Bi", "Bi", "Bi", "Bi", "Ni", "Ni", "Ni", "Bi", "Bi", "Bi"], "cartesian_positions_angstrom": [[-0.678, 10.48, -17.51], [-0.731, 2.37, -17.098], [-0.622, 6.323, -16.985], [1.104, 8.437, -16.984], [-7.673, 6.414, -16.975], [1.124, 4.32, -16.79], [-3.08, 7.987, -15.721], [5.504, 6.681, -15.742], [-6.262, 4.385, -15.832], [2.407, 2.229, -15.68], [2.389, 6.436, -15.629], [-2.036, 10.537, -15.301], [8.464, 6.233, -14.603], [-1.841, 2.381, -14.444], [-0.081, 8.85, -14.582], [-0.024, 4.299, -14.209], [-3.339, 4.623, -14.204], [-1.498, 6.59, -14.014], [4.785, 4.049, -13.561], [2.267, 7.828, -12.211], [-6.462, 7.762, -12.168], [0.007, 6.379, -12.076], [-2.482, 7.894, -12.019], [-2.224, 1.686, -12.067], [-4.4, 6.033, -11.947], [4.369, 6.258, -11.757], [0.029, 0.34, -11.6], [0.015, 4.69, -9.923], [2.181, 3.062, -9.891], [2.22, 9.136, -9.875], [0.052, 10.731, -9.785], [-2.156, 3.148, -9.806], [-2.155, 9.254, -9.736], [-4.376, 4.596, -9.732], [4.36, 4.617, -9.684], [2.164, 1.566, -7.656], [0.019, 6.121, -7.654], [-2.153, 1.545, -7.651], [0.019, 12.304, -7.616], [2.166, 7.689, -7.63], [-2.164, 7.654, -7.612], [-4.382, 6.178, -7.606], [4.36, 6.204, -7.567], [-4.358, 4.62, -5.448], [2.179, 9.228, -5.448], [0.0, 10.772, -5.448], [-2.179, 9.228, -5.448], [0.0, 4.62, -5.448], [-2.179, 3.076, -5.448], [4.358, 4.62, -5.448], [2.179, 3.076, -5.448], [-4.358, 6.152, -3.269], [2.179, 7.684, -3.269], [8.716, 6.152, -3.269], [-2.179, 7.684, -3.269], [0.0, 6.152, -3.269], [6.537, 7.684, -3.269], [4.358, 6.152, -3.269], [-6.537, 7.684, -3.269], [-4.358, 4.62, -1.09], [2.179, 9.228, -1.09], [0.0, 10.772, -1.09], [-2.179, 9.228, -1.09], [0.0, 4.62, -1.09], [-2.179, 3.076, -1.09], [4.358, 4.62, -1.09], [2.179, 3.076, -1.09], [-4.358, 6.152, 1.09], [2.179, 7.684, 1.09], [8.716, 6.152, 1.09], [-2.179, 7.684, 1.09], [0.0, 6.152, 1.09], [6.537, 7.684, 1.09], [4.358, 6.152, 1.09], [-6.537, 7.684, 1.09], [-4.358, 4.62, 3.269], [2.179, 9.228, 3.269], [0.0, 10.772, 3.269], [-2.179, 9.228, 3.269], [0.0, 4.62, 3.269], [-2.179, 3.076, 3.269], [4.358, 4.62, 3.269], [2.179, 3.076, 3.269], [-4.358, 6.152, 5.448], [2.179, 7.684, 5.448], [8.716, 6.152, 5.448], [-2.179, 7.684, 5.448], [0.0, 6.152, 5.448], [6.537, 7.684, 5.448], [4.358, 6.152, 5.448], [-6.537, 7.684, 5.448], [-4.363, 4.607, 7.607], [4.352, 4.616, 7.621], [-0.008, 4.613, 7.622], [-0.009, 10.774, 7.633], [-2.182, 9.224, 7.635], [2.165, 9.222, 7.636], [2.17, 3.067, 7.638], [-2.183, 3.067, 7.637], [-4.362, 6.159, 9.758], [4.362, 6.15, 9.793], [-0.025, 6.132, 9.805], [2.157, 7.656, 9.81], [-6.55, 7.662, 9.812], [-0.026, 12.294, 9.825], [-2.184, 7.688, 9.828], [-2.188, 1.542, 9.839], [-4.384, 4.613, 11.912], [4.342, 4.618, 11.956], [0.031, 4.552, 11.962], [2.127, 9.258, 11.943], [2.212, 3.002, 12.026], [-0.048, 10.782, 12.038], [-2.21, 3.059, 12.059], [-2.223, 9.199, 12.05], [0.034, 0.271, 14.022], [4.44, 6.155, 14.132], [-0.036, 6.134, 14.089], [-4.587, 6.064, 14.133], [-2.303, 7.546, 14.174], [2.406, 7.91, 14.257], [2.208, 1.747, 14.383], [-2.188, 1.638, 14.353], [1.317, 6.408, 16.038], [-5.35, 4.078, 16.06], [3.352, 4.65, 16.239], [-0.088, 4.111, 16.39], [-0.499, 8.267, 16.572], [0.437, 11.31, 16.619], [6.365, 7.716, 17.702], [-2.664, 5.647, 17.775], [-2.7, 10.027, 18.032], [3.168, 7.336, 17.892], [7.692, 5.746, 18.962], [-1.212, 3.704, 18.919], [-1.295, 7.806, 19.078], [0.494, 5.827, 19.069], [0.605, 1.72, 19.221], [0.572, 9.737, 19.502], [4.993, 5.896, 20.482], [-3.686, 3.651, 20.33], [-3.794, 7.802, 20.368], [-1.986, 5.75, 20.436], [-1.93, 9.88, 20.559], [-1.839, 1.673, 20.405], [8.117, 5.828, 21.675], [-0.607, 3.729, 21.615], [-0.711, 7.743, 21.772], [-6.096, 5.728, 21.917], [2.631, 3.727, 21.861], [2.571, 7.823, 21.982], [3.913, 5.763, 23.119], [-4.85, 3.694, 23.194], [-4.767, 7.805, 23.066], [-3.055, 5.706, 23.22], [-2.983, 9.848, 23.214], [5.641, 7.846, 23.311], [1.358, 5.703, 24.462], [1.283, 9.857, 24.544], [1.368, 1.684, 24.437], [-5.604, 5.762, 24.566], [3.169, 3.695, 24.486], [3.091, 7.79, 24.638], [4.382, 5.743, 25.793], [-4.339, 3.716, 25.831], [-4.321, 7.805, 25.739], [7.649, 5.864, 25.941], [-1.047, 3.722, 26.034], [-1.032, 7.685, 25.95], [0.2, 5.72, 27.327], [0.186, 9.871, 27.159], [0.174, 1.681, 27.276], [-6.742, 5.802, 27.302], [1.946, 3.7, 27.444], [1.971, 7.784, 27.349]]}}, {"contact_face": "(11-1)", "contact_strains_percent": [-3.8, -6.3], "area_angstrom2": 80.4, "formula": "Al21Bi32Ga21Ni15Sb41", "electron_barrier_eV": 0.6, "hole_barrier_eV": 0.25, "interface_energy_J_per_m2": 0.53, "k_mesh": [4, 4, 1], "largest_force_eV_per_angstrom": 0.073, "relaxation_settled": true, "thickest_mixed_layer_angstrom": 0.0, "contact_atoms": 47, "contact_atoms_over_3.6_angstrom_from_the_semiconductors": 30, "structure_from_the_learned_potential": {"lattice_angstrom": [[4.358, 6.152, 0.0], [-8.716, 6.152, 0.0], [-0.914, 1.074, 43.677]], "species": ["Ni", "Ni", "Bi", "Bi", "Bi", "Bi", "Bi", "Bi", "Bi", "Bi", "Ni", "Sb", "Al", "Sb", "Al", "Sb", "Al", "Ga", "Sb", "Sb", "Ga", "Sb", "Ga", "Sb", "Al", "Al", "Sb", "Sb", "Al", "Ga", "Sb", "Sb", "Ga", "Ga", "Sb", "Sb", "Al", "Sb", "Al", "Sb", "Al", "Ga", "Sb", "Ga", "Sb", "Ga", "Sb", "Sb", "Al", "Sb", "Al", "Sb", "Al", "Ga", "Sb", "Ga", "Sb", "Ga", "Sb", "Sb", "Al", "Sb", "Al", "Sb", "Al", "Ga", "Sb", "Ga", "Sb", "Ga", "Sb", "Sb", "Al", "Al", "Sb", "Sb", "Al", "Sb", "Ga", "Ga", "Sb", "Ga", "Sb", "Al", "Al", "Sb", "Sb", "Sb", "Al", "Ga", "Sb", "Ga", "Sb", "Ga", "Ni", "Ni", "Bi", "Bi", "Bi", "Bi", "Bi", "Bi", "Bi", "Bi", "Ni", "Ni", "Ni", "Ni", "Bi", "Bi", "Bi", "Bi", "Bi", "Bi", "Bi", "Bi", "Ni", "Ni", "Ni", "Ni", "Bi", "Bi", "Bi", "Bi", "Bi", "Bi", "Bi", "Bi", "Ni", "Ni"], "cartesian_positions_angstrom": [[-1.806, 8.419, -18.475], [0.3, 2.178, -18.299], [1.5, 4.518, -17.708], [-1.742, 3.828, -17.728], [-5.022, 4.574, -17.715], [-3.917, 9.751, -17.609], [0.201, 7.662, -16.753], [-6.455, 7.642, -16.489], [-0.864, 0.727, -16.094], [-2.813, 7.257, -16.11], [0.164, 3.105, -15.791], [-4.304, 4.452, -14.381], [-1.903, 3.097, -14.299], [-0.062, 5.112, -14.283], [1.998, 3.303, -14.129], [-4.375, 10.805, -14.107], [-2.205, 9.168, -14.128], [-4.374, 6.051, -12.154], [-6.53, 7.698, -12.075], [-2.119, 1.619, -12.024], [0.003, 0.02, -11.936], [-2.23, 7.664, -11.929], [0.036, 6.25, -11.865], [-4.388, 4.624, -9.859], [-6.501, 9.197, -9.852], [-2.183, 3.126, -9.831], [0.041, 4.608, -9.782], [-4.355, 10.781, -9.771], [-2.197, 9.223, -9.772], [-4.367, 6.14, -7.65], [-2.174, 1.571, -7.648], [-6.531, 7.698, -7.64], [0.02, 6.165, -7.617], [4.354, 6.173, -7.611], [-2.179, 7.675, -7.612], [-4.358, 4.62, -5.448], [-2.179, 9.228, -5.448], [-4.358, 10.772, -5.448], [2.179, 3.076, -5.448], [0.0, 4.62, -5.448], [-2.179, 3.076, -5.448], [-4.358, 6.152, -3.269], [-2.179, 7.684, -3.269], [4.358, 6.152, -3.269], [-6.537, 7.684, -3.269], [0.0, 6.152, -3.269], [2.179, 7.684, -3.269], [-4.358, 4.62, -1.09], [-2.179, 9.228, -1.09], [-4.358, 10.772, -1.09], [2.179, 3.076, -1.09], [0.0, 4.62, -1.09], [-2.179, 3.076, -1.09], [-4.358, 6.152, 1.09], [-2.179, 7.684, 1.09], [4.358, 6.152, 1.09], [-6.537, 7.684, 1.09], [0.0, 6.152, 1.09], [2.179, 7.684, 1.09], [-4.358, 4.62, 3.269], [-2.179, 9.228, 3.269], [-4.358, 10.772, 3.269], [2.179, 3.076, 3.269], [0.0, 4.62, 3.269], [-2.179, 3.076, 3.269], [-4.358, 6.152, 5.448], [-2.179, 7.684, 5.448], [4.358, 6.152, 5.448], [-6.537, 7.684, 5.448], [0.0, 6.152, 5.448], [2.179, 7.684, 5.448], [-4.35, 10.74, 7.609], [-2.185, 3.081, 7.602], [2.17, 3.078, 7.614], [-0.01, 4.614, 7.61], [-4.37, 4.612, 7.638], [-2.18, 9.19, 7.69], [2.186, 7.654, 9.741], [-0.044, 6.184, 9.75], [-4.333, 12.279, 9.777], [-6.544, 7.693, 9.795], [-4.357, 6.135, 9.832], [-2.19, 7.724, 9.966], [-2.17, 3.137, 11.836], [2.113, 3.184, 11.897], [-4.267, 10.617, 11.898], [-0.057, 4.731, 11.961], [-4.42, 4.564, 12.008], [-2.165, 8.926, 12.487], [-3.963, 6.603, 13.761], [2.214, 7.505, 13.808], [-0.424, 6.552, 13.988], [-6.572, 7.701, 14.01], [-4.272, 12.001, 14.117], [-2.279, 7.884, 14.654], [-0.058, 1.654, 15.43], [-5.583, 4.059, 15.553], [0.908, 4.2, 15.716], [-4.233, 9.52, 15.799], [-2.102, 3.423, 16.018], [-3.368, 6.541, 17.015], [-0.27, 7.455, 16.94], [-6.723, 7.227, 17.237], [3.054, 6.45, 17.374], [-2.304, 8.951, 17.716], [-0.048, 2.716, 17.823], [-4.713, 8.506, 18.437], [-2.532, 2.355, 18.542], [-3.558, 10.855, 19.127], [-1.343, 4.705, 19.166], [-4.563, 3.89, 19.292], [1.967, 3.822, 19.381], [-2.491, 7.881, 20.285], [-0.312, 1.7, 20.404], [0.82, 7.033, 20.57], [-5.672, 7.025, 20.585], [-2.331, 3.198, 21.208], [-4.515, 9.351, 21.238], [1.735, 2.798, 21.963], [-0.473, 9.023, 21.844], [2.882, 5.16, 22.552], [-3.611, 5.19, 22.443], [-2.485, 10.533, 22.72], [-0.293, 4.315, 22.808], [-4.776, 8.297, 23.793], [-2.599, 2.186, 23.762], [-1.426, 7.482, 23.935], [0.709, 1.301, 23.993], [-4.649, 3.753, 24.444], [1.877, 3.649, 24.598]]}, "structure_relaxed_in_r2scan": {"lattice_angstrom": [[4.358, 6.152, 0.0], [-8.716, 6.152, 0.0], [-0.869, 1.036, 43.67]], "species": ["Ni", "Ni", "Bi", "Bi", "Bi", "Bi", "Bi", "Bi", "Bi", "Bi", "Ni", "Sb", "Al", "Sb", "Al", "Sb", "Al", "Ga", "Sb", "Sb", "Ga", "Sb", "Ga", "Sb", "Al", "Al", "Sb", "Sb", "Al", "Ga", "Sb", "Sb", "Ga", "Ga", "Sb", "Sb", "Al", "Sb", "Al", "Sb", "Al", "Ga", "Sb", "Ga", "Sb", "Ga", "Sb", "Sb", "Al", "Sb", "Al", "Sb", "Al", "Ga", "Sb", "Ga", "Sb", "Ga", "Sb", "Sb", "Al", "Sb", "Al", "Sb", "Al", "Ga", "Sb", "Ga", "Sb", "Ga", "Sb", "Sb", "Al", "Al", "Sb", "Sb", "Al", "Sb", "Ga", "Ga", "Sb", "Ga", "Sb", "Al", "Al", "Sb", "Sb", "Sb", "Al", "Ga", "Sb", "Ga", "Sb", "Ga", "Ni", "Ni", "Bi", "Bi", "Bi", "Bi", "Bi", "Bi", "Bi", "Bi", "Ni", "Ni", "Ni", "Ni", "Bi", "Bi", "Bi", "Bi", "Bi", "Bi", "Bi", "Bi", "Ni", "Ni", "Ni", "Ni", "Bi", "Bi", "Bi", "Bi", "Bi", "Bi", "Bi", "Bi", "Ni", "Ni"], "cartesian_positions_angstrom": [[-1.822, 8.416, -18.466], [0.288, 2.178, -18.272], [1.408, 4.546, -17.724], [-1.784, 3.76, -17.648], [-5.08, 4.593, -17.79], [-3.959, 9.753, -17.607], [0.149, 7.664, -16.752], [-6.465, 7.634, -16.484], [-0.826, 0.694, -16.06], [-2.877, 7.242, -16.119], [0.181, 3.089, -15.753], [-4.297, 4.488, -14.367], [-1.894, 3.119, -14.303], [-0.026, 5.128, -14.298], [2.018, 3.289, -14.124], [-4.352, 10.784, -14.078], [-2.171, 9.153, -14.142], [-4.355, 6.046, -12.12], [-6.508, 7.689, -12.068], [-2.106, 1.618, -12.033], [0.018, 0.032, -11.926], [-2.209, 7.658, -11.938], [0.055, 6.253, -11.863], [-4.373, 4.628, -9.84], [-6.493, 9.196, -9.842], [-2.168, 3.123, -9.828], [0.052, 4.616, -9.784], [-4.348, 10.786, -9.775], [-2.186, 9.223, -9.776], [-4.36, 6.14, -7.641], [-2.165, 1.56, -7.647], [-6.527, 7.687, -7.634], [0.024, 6.161, -7.616], [4.361, 6.164, -7.611], [-2.174, 7.67, -7.614], [-4.358, 4.62, -5.448], [-2.179, 9.228, -5.448], [-4.358, 10.772, -5.448], [2.179, 3.076, -5.448], [0.0, 4.62, -5.448], [-2.179, 3.076, -5.448], [-4.358, 6.152, -3.269], [-2.179, 7.684, -3.269], [4.358, 6.152, -3.269], [-6.537, 7.684, -3.269], [0.0, 6.152, -3.269], [2.179, 7.684, -3.269], [-4.358, 4.62, -1.09], [-2.179, 9.228, -1.09], [-4.358, 10.772, -1.09], [2.179, 3.076, -1.09], [0.0, 4.62, -1.09], [-2.179, 3.076, -1.09], [-4.358, 6.152, 1.09], [-2.179, 7.684, 1.09], [4.358, 6.152, 1.09], [-6.537, 7.684, 1.09], [0.0, 6.152, 1.09], [2.179, 7.684, 1.09], [-4.358, 4.62, 3.269], [-2.179, 9.228, 3.269], [-4.358, 10.772, 3.269], [2.179, 3.076, 3.269], [0.0, 4.62, 3.269], [-2.179, 3.076, 3.269], [-4.358, 6.152, 5.448], [-2.179, 7.684, 5.448], [4.358, 6.152, 5.448], [-6.537, 7.684, 5.448], [0.0, 6.152, 5.448], [2.179, 7.684, 5.448], [-4.349, 10.755, 7.612], [-2.18, 3.081, 7.599], [2.174, 3.076, 7.617], [-0.005, 4.619, 7.604], [-4.365, 4.624, 7.636], [-2.179, 9.197, 7.692], [2.187, 7.654, 9.736], [-0.04, 6.182, 9.742], [-4.333, 12.287, 9.78], [-6.539, 7.69, 9.794], [-4.347, 6.144, 9.828], [-2.183, 7.724, 9.966], [-2.163, 3.124, 11.838], [2.115, 3.179, 11.911], [-4.259, 10.622, 11.897], [-0.053, 4.731, 11.954], [-4.411, 4.567, 12.004], [-2.147, 8.936, 12.483], [-3.985, 6.579, 13.79], [2.188, 7.475, 13.796], [-0.474, 6.546, 13.973], [-6.574, 7.677, 14.016], [-4.298, 12.004, 14.13], [-2.306, 7.891, 14.648], [-0.066, 1.698, 15.403], [-5.573, 4.032, 15.564], [0.862, 4.232, 15.679], [-4.241, 9.529, 15.794], [-2.12, 3.426, 15.975], [-3.351, 6.544, 17.071], [-0.25, 7.488, 16.992], [-6.71, 7.306, 17.206], [3.093, 6.454, 17.333], [-2.326, 8.96, 17.737], [-0.081, 2.742, 17.785], [-4.658, 8.449, 18.544], [-2.488, 2.331, 18.559], [-3.565, 10.904, 19.101], [-1.367, 4.72, 19.121], [-4.565, 3.848, 19.286], [1.984, 3.803, 19.371], [-2.495, 7.907, 20.321], [-0.294, 1.745, 20.382], [0.855, 6.989, 20.559], [-5.671, 6.974, 20.613], [-2.353, 3.23, 21.185], [-4.574, 9.378, 21.17], [1.778, 2.771, 21.992], [-0.41, 8.997, 21.861], [2.843, 5.194, 22.516], [-3.631, 5.214, 22.458], [-2.493, 10.453, 22.676], [-0.291, 4.282, 22.77], [-4.792, 8.332, 23.787], [-2.607, 2.219, 23.777], [-1.399, 7.455, 23.939], [0.716, 1.278, 23.976], [-4.682, 3.759, 24.423], [1.83, 3.663, 24.572]]}}, {"contact_face": "(11-1)", "contact_strains_percent": [-3.8, -6.4], "area_angstrom2": 80.4, "formula": "Al18Bi32Ga21Ni14Sb39", "electron_barrier_eV": 0.53, "hole_barrier_eV": 0.32, "interface_energy_J_per_m2": 0.59, "rough_electron_barriers_at_the_semiconductors_upper_and_lower_faces_from_the_field_in_its_middle_eV": [0.41, 0.64], "k_mesh": [4, 4, 1], "largest_force_eV_per_angstrom": 0.066, "relaxation_settled": true, "thickest_mixed_layer_angstrom": 0.0, "contact_atoms": 46, "contact_atoms_over_3.6_angstrom_from_the_semiconductors": 33, "structure_from_the_learned_potential": {"lattice_angstrom": [[-4.358, 6.152, 0.0], [-8.716, -6.152, 0.0], [-0.573, 0.574, 42.483]], "species": ["Ni", "Ni", "Bi", "Bi", "Bi", "Bi", "Bi", "Bi", "Bi", "Bi", "Ni", "Sb", "Ga", "Sb", "Ga", "Ga", "Sb", "Al", "Sb", "Sb", "Sb", "Al", "Al", "Sb", "Ga", "Ga", "Sb", "Ga", "Sb", "Sb", "Al", "Sb", "Al", "Sb", "Al", "Ga", "Sb", "Ga", "Sb", "Ga", "Sb", "Sb", "Al", "Sb", "Al", "Sb", "Al", "Ga", "Sb", "Ga", "Sb", "Ga", "Sb", "Sb", "Al", "Sb", "Al", "Sb", "Al", "Ga", "Sb", "Ga", "Sb", "Ga", "Sb", "Al", "Al", "Sb", "Sb", "Sb", "Al", "Sb", "Ga", "Sb", "Ga", "Ga", "Sb", "Al", "Al", "Sb", "Sb", "Sb", "Al", "Ga", "Sb", "Sb", "Ga", "Ga", "Sb", "Ni", "Bi", "Bi", "Bi", "Bi", "Bi", "Bi", "Bi", "Bi", "Ni", "Ni", "Ni", "Ni", "Bi", "Bi", "Bi", "Bi", "Bi", "Bi", "Bi", "Bi", "Ni", "Ni", "Ni", "Ni", "Bi", "Bi", "Bi", "Bi", "Bi", "Bi", "Bi", "Bi", "Ni", "Ni"], "cartesian_positions_angstrom": [[-4.511, 0.042, -16.472], [-10.889, 0.121, -16.129], [-8.588, -4.314, -15.837], [-6.228, 2.152, -15.961], [-6.611, -1.318, -15.568], [-4.143, 5.102, -14.519], [-9.626, 2.016, -14.636], [-3.173, 2.001, -14.784], [-3.425, -1.295, -14.357], [-9.621, -1.379, -14.25], [-5.302, 0.567, -14.069], [-6.674, 1.504, -12.205], [-8.682, -6.029, -11.994], [-6.572, -4.461, -11.902], [-8.876, 0.024, -11.86], [-4.325, 0.086, -11.879], [-2.149, 1.601, -11.862], [-6.49, 3.01, -9.954], [-4.355, 4.62, -9.883], [-4.307, -1.566, -9.815], [-8.735, -1.507, -9.718], [-6.538, -2.977, -9.734], [-10.891, -3.039, -9.726], [-6.51, 1.562, -7.676], [-4.376, 6.123, -7.657], [-4.35, -0.013, -7.64], [-6.558, -4.612, -7.624], [-8.706, 0.055, -7.588], [-2.18, 1.526, -7.6], [-8.716, -1.532, -5.448], [-10.896, -3.076, -5.448], [-4.358, -1.532, -5.448], [-6.537, -3.076, -5.448], [-4.358, 4.62, -5.448], [-6.537, 3.076, -5.448], [-8.716, 0.0, -3.269], [-2.179, 1.532, -3.269], [-4.358, 0.0, -3.269], [-10.896, 1.532, -3.269], [0.0, 0.0, -3.269], [-6.537, 1.532, -3.269], [-8.716, -1.532, -1.09], [-10.896, -3.076, -1.09], [-4.358, -1.532, -1.09], [-6.537, -3.076, -1.09], [-4.358, 4.62, -1.09], [-6.537, 3.076, -1.09], [-8.716, 0.0, 1.09], [-2.179, 1.532, 1.09], [-4.358, 0.0, 1.09], [-10.896, 1.532, 1.09], [0.0, 0.0, 1.09], [-6.537, 1.532, 1.09], [-8.716, -1.532, 3.269], [-10.896, -3.076, 3.269], [-4.358, -1.532, 3.269], [-6.537, -3.076, 3.269], [-4.358, 4.62, 3.269], [-6.537, 3.076, 3.269], [-8.716, 0.0, 5.448], [-2.179, 1.532, 5.448], [-4.358, 0.0, 5.448], [-10.896, 1.532, 5.448], [0.0, 0.0, 5.448], [-6.537, 1.532, 5.448], [-6.545, 3.082, 7.606], [-6.545, -3.065, 7.609], [-4.348, 4.596, 7.62], [-4.361, -1.531, 7.633], [-8.727, -1.533, 7.646], [-2.169, 3.057, 7.642], [-6.559, 1.516, 9.761], [-4.348, 0.025, 9.8], [-6.545, -4.588, 9.796], [-4.333, 6.122, 9.799], [-8.751, -0.009, 9.839], [-2.147, 1.52, 9.84], [-6.563, -2.944, 11.899], [-6.587, 3.095, 11.88], [-4.344, 4.494, 11.936], [-4.342, -1.481, 11.997], [-8.78, -1.507, 12.07], [-2.162, 2.981, 12.079], [-8.645, -6.143, 13.956], [-6.518, -4.603, 13.946], [-6.594, 1.503, 13.975], [-4.303, 0.162, 14.081], [-8.765, 0.013, 14.305], [-1.99, 1.604, 14.39], [-3.507, 0.876, 16.239], [-5.564, 2.552, 16.57], [-7.536, -3.75, 16.579], [-12.22, -0.899, 16.7], [-5.566, -0.795, 16.758], [-9.097, -0.819, 16.974], [-2.181, 2.478, 17.928], [-2.481, -0.859, 17.985], [-8.874, 2.411, 17.767], [-10.928, 0.783, 18.464], [-4.407, 0.953, 18.6], [-11.492, -1.542, 19.414], [-4.775, -1.564, 19.327], [-8.861, -5.772, 19.941], [-6.709, 0.279, 19.821], [-6.969, -2.935, 20.131], [-4.835, 3.17, 20.156], [-9.995, 0.29, 20.963], [-3.503, 0.314, 21.092], [-8.124, 3.133, 21.357], [-10.297, -2.948, 21.374], [-5.607, -1.116, 21.901], [-12.093, -1.062, 21.991], [-3.857, 2.575, 22.607], [-6.072, -3.593, 22.634], [-5.684, 4.532, 23.261], [-7.904, -1.658, 23.286], [-8.109, -4.964, 23.64], [-6.019, 1.166, 23.419], [-11.318, -1.654, 24.598], [-4.753, -1.673, 24.461], [-9.311, 1.199, 24.765], [-2.744, 1.127, 24.706], [-6.87, -3.044, 25.346], [-4.664, 2.911, 25.022]]}, "structure_relaxed_in_r2scan": {"lattice_angstrom": [[-4.358, 6.152, 0.0], [-8.716, -6.152, 0.0], [-0.53, 0.587, 42.455]], "species": ["Ni", "Ni", "Bi", "Bi", "Bi", "Bi", "Bi", "Bi", "Bi", "Bi", "Ni", "Sb", "Ga", "Sb", "Ga", "Ga", "Sb", "Al", "Sb", "Sb", "Sb", "Al", "Al", "Sb", "Ga", "Ga", "Sb", "Ga", "Sb", "Sb", "Al", "Sb", "Al", "Sb", "Al", "Ga", "Sb", "Ga", "Sb", "Ga", "Sb", "Sb", "Al", "Sb", "Al", "Sb", "Al", "Ga", "Sb", "Ga", "Sb", "Ga", "Sb", "Sb", "Al", "Sb", "Al", "Sb", "Al", "Ga", "Sb", "Ga", "Sb", "Ga", "Sb", "Al", "Al", "Sb", "Sb", "Sb", "Al", "Sb", "Ga", "Sb", "Ga", "Ga", "Sb", "Al", "Al", "Sb", "Sb", "Sb", "Al", "Ga", "Sb", "Sb", "Ga", "Ga", "Sb", "Ni", "Bi", "Bi", "Bi", "Bi", "Bi", "Bi", "Bi", "Bi", "Ni", "Ni", "Ni", "Ni", "Bi", "Bi", "Bi", "Bi", "Bi", "Bi", "Bi", "Bi", "Ni", "Ni", "Ni", "Ni", "Bi", "Bi", "Bi", "Bi", "Bi", "Bi", "Bi", "Bi", "Ni", "Ni"], "cartesian_positions_angstrom": [[-4.469, 0.062, -16.446], [-10.946, 0.132, -16.168], [-8.623, -4.308, -15.828], [-6.257, 2.107, -15.901], [-6.532, -1.369, -15.554], [-4.131, 5.094, -14.532], [-9.611, 1.933, -14.626], [-3.145, 1.96, -14.788], [-3.401, -1.297, -14.327], [-9.652, -1.359, -14.266], [-5.287, 0.534, -14.039], [-6.695, 1.537, -12.211], [-8.712, -6.059, -11.994], [-6.606, -4.477, -11.911], [-8.889, 0.025, -11.858], [-4.334, 0.101, -11.85], [-2.158, 1.615, -11.845], [-6.488, 3.014, -9.935], [-4.355, 4.628, -9.86], [-4.312, -1.563, -9.8], [-8.726, -1.502, -9.709], [-6.535, -2.984, -9.736], [-10.885, -3.022, -9.702], [-6.514, 1.552, -7.667], [-4.378, 6.131, -7.65], [-4.353, -0.014, -7.631], [-6.56, -4.621, -7.626], [-8.708, 0.054, -7.586], [-2.188, 1.519, -7.594], [-8.716, -1.532, -5.448], [-10.896, -3.076, -5.448], [-4.358, -1.532, -5.448], [-6.537, -3.076, -5.448], [-4.358, 4.62, -5.448], [-6.537, 3.076, -5.448], [-8.716, 0.0, -3.269], [-2.179, 1.532, -3.269], [-4.358, 0.0, -3.269], [-10.896, 1.532, -3.269], [0.0, 0.0, -3.269], [-6.537, 1.532, -3.269], [-8.716, -1.532, -1.09], [-10.896, -3.076, -1.09], [-4.358, -1.532, -1.09], [-6.537, -3.076, -1.09], [-4.358, 4.62, -1.09], [-6.537, 3.076, -1.09], [-8.716, 0.0, 1.09], [-2.179, 1.532, 1.09], [-4.358, 0.0, 1.09], [-10.896, 1.532, 1.09], [0.0, 0.0, 1.09], [-6.537, 1.532, 1.09], [-8.716, -1.532, 3.269], [-10.896, -3.076, 3.269], [-4.358, -1.532, 3.269], [-6.537, -3.076, 3.269], [-4.358, 4.62, 3.269], [-6.537, 3.076, 3.269], [-8.716, 0.0, 5.448], [-2.179, 1.532, 5.448], [-4.358, 0.0, 5.448], [-10.896, 1.532, 5.448], [0.0, 0.0, 5.448], [-6.537, 1.532, 5.448], [-6.54, 3.077, 7.615], [-6.542, -3.069, 7.616], [-4.344, 4.605, 7.62], [-4.357, -1.525, 7.63], [-8.725, -1.523, 7.644], [-2.163, 3.055, 7.646], [-6.559, 1.504, 9.77], [-4.344, 0.024, 9.797], [-6.546, -4.594, 9.806], [-4.328, 6.119, 9.803], [-8.751, -0.009, 9.844], [-2.143, 1.508, 9.842], [-6.557, -2.936, 11.904], [-6.58, 3.083, 11.894], [-4.335, 4.479, 11.927], [-4.329, -1.48, 11.988], [-8.783, -1.508, 12.064], [-2.156, 2.957, 12.086], [-8.638, -6.142, 13.929], [-6.509, -4.616, 13.937], [-6.595, 1.479, 13.99], [-4.288, 0.142, 14.08], [-8.77, -0.03, 14.328], [-1.957, 1.622, 14.428], [-3.543, 0.853, 16.221], [-5.612, 2.522, 16.607], [-7.578, -3.752, 16.549], [-12.252, -0.884, 16.711], [-5.608, -0.81, 16.769], [-9.144, -0.843, 17.022], [-2.229, 2.442, 17.914], [-2.463, -0.852, 17.996], [-8.923, 2.434, 17.76], [-10.952, 0.8, 18.451], [-4.431, 0.946, 18.576], [-11.455, -1.508, 19.364], [-4.739, -1.514, 19.346], [-8.872, -5.737, 19.922], [-6.71, 0.288, 19.853], [-6.918, -2.917, 20.129], [-4.8, 3.191, 20.147], [-10.034, 0.309, 20.963], [-3.507, 0.344, 21.086], [-8.105, 3.141, 21.389], [-10.269, -2.92, 21.392], [-5.613, -1.124, 21.892], [-12.153, -1.082, 21.915], [-3.82, 2.608, 22.613], [-6.045, -3.531, 22.675], [-5.739, 4.519, 23.231], [-7.915, -1.644, 23.295], [-8.105, -4.957, 23.574], [-5.961, 1.145, 23.409], [-11.37, -1.609, 24.565], [-4.72, -1.67, 24.494], [-9.323, 1.186, 24.722], [-2.697, 1.139, 24.661], [-6.862, -3.062, 25.328], [-4.677, 2.907, 24.991]]}}], "run_times": ["structure search with the learned potential PET-MAD, 3 runs (124 to 175 atoms): 694 to 1,085 s each on 16 vCPUs (AMD EPYC).", "r²SCAN relaxation in our DFT code (175 atoms): 332 s on 60 vCPUs (AMD EPYC).", "r²SCAN single point in our DFT code (175 atoms): 1,654 s on 60 vCPUs (AMD EPYC).", "r²SCAN relaxation in our DFT code, 2 runs (124 to 130 atoms): 133 to 163 s each on 16 vCPUs (AMD EPYC).", "r²SCAN single point in our DFT code, 2 runs (124 to 130 atoms): 181 to 255 s each on 60 vCPUs (Intel Xeon)."]}